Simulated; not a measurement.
{"formula": "Ta2O5", "space_group": "Pmmn", "property": "Bader charges", "method": {"name": "r²SCAN, with Bader's analysis of the density", "program": "our DFT code", "known_error": "In our tests on over 100 crystals, our DFT code's and VASP's mean charges of an element differed by 0.01 e in the median, and by about 0.3 e at most, in perchlorates, where our DFT code's match a calculation with all the electrons."}, "notes": ["Sites are numbered by element in the order of the structure's list, and are given only where an element's atoms differ by 0.05 e or more.", "A Bader charge is not an oxidation state: in a salt it's usually smaller, and in an alloy it also counts how the atoms share the space.", "Our own script averages the atoms' charges, and gives any maximum of the density on a bond between two like atoms of a non-metal or metalloid to those atoms.", "The values leave out spin–orbit coupling.", "The remaining notes are on the crystal's structure and ground state.", "The gap in r²SCAN is typically 20 to 30% too narrow, by our tests."], "caution": "The crystal's structure or ground state is in some doubt; see the notes after the results.", "structure": {"origin_choice": 2, "cell": {"a": 3.837, "b": 13.004, "c": 3.876}, "sites": [["Ta", "4e", 0.25, 0.1041, 0.0299], ["O", "2a", 0.25, 0.25, 0.0062], ["O", "4e", 0.25, 0.1008, 0.5095], ["O", "4e", 0.25, 0.5649, 0.9973]], "relaxed_in": "r²SCAN", "starting_structure": "a calculated one from the Materials Project"}, "values": {"mean_charges_e": {"Ta": 3.07, "O": -1.23}, "charges_of_unlike_sites_e": {"O1": -1.2, "O2": -1.19, "O3": -1.28}, "mean_basin_volumes_Å3": {"Ta": 9.3, "O": 15.1}}, "ground_state": {"method": "r²SCAN", "program": "our DFT code", "energy_above_hull_meV_per_atom": 14, "magnetic_order": "none"}, "notes_on_the_results": {"notes": ["The basins leave out 3% of the cell, where the density is under 0.001 electrons per bohr³.", "The remaining notes are on the crystal's structure and ground state.", "The crystal lies 14 meV per atom above another structure of this formula, one built by analogy with a form of Nb₂O₅, in space group C2/c."]}, "run_times": {"this_property": ["Our DFT code, r²SCAN single point with Bader charges (14 atoms, 196 k-points): 19 s on 4 vCPUs (AMD EPYC)."]}}